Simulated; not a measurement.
{"formula": "TiPtGe", "space_group": "Pnma", "property": "Seebeck coefficient against doping and temperature", "of": {"carriers": "holes"}, "method": {"name": "Boltzmann equation at a constant relaxation time, on HSE06's bands with spin–orbit coupling, as our own script fitted them to its levels and r²SCAN's", "program": "The DFT code and BoltzTraP2 26.3.1", "known_error": "In our tests on five undoped semimetals at 300 K, it had the wrong sign in two, and missed the measured coefficients by 8 to 79 μV/K, while it gave another, Fe₂VAl, a false gap of about 1 eV. In later tests with the DFT code on ScAs and WSi₂, whose bands overlap by over 1 eV, it had the right signs, and missed their small coefficients by up to 7 μV/K. Our only test on a doped crystal whose bands overlap by over 0.1 eV in r²SCAN was Cu₃SbSe₄, which is really a semiconductor, and there it missed measured coefficients by up to 370 μV/K."}, "notes": ["BoltzTraP2 interpolated the bands from 670 k-points that symmetry leaves distinct, and misses further points near the edges by about 1 meV.", "Each mass is that of one parabolic band with as many holes and the same conductivity or Seebeck coefficient. Those are of the holes alone, and count the undoped crystal's own among them.", "The values without an axis are for grains of all orientations side by side.", "While one sign of carrier conducts, the coefficient depends on how the relaxation time changes with energy, and not on its length. The second set of values has scattering in proportion to the density of states, which in doped crystals missed measurements by more, nearly always falling short, and sometimes had the wrong sign. Among undoped semimetals it had the measured sign in CoSi, NbP, NbAs, TaAs and ScAs, but on r²SCAN's bands not in Fe₂VAl.", "Doping only moves the Fermi level in the static crystal's bands, which is crude at 10²¹ per cm³. Phonon drag and polarons are left out, and whether the crystal can be so doped or so heated isn't calculated."], "caution": "Some of these results are doubtful; see the notes after them.", "values": {"net_doping_per_cm3": [1e+18, 1e+19, 1e+20, 1e+21], "seebeck_coefficient_microvolt_per_K": {"300 K": [15, 21, 65, 51], "600 K": [5, 8, 33, 84], "900 K": [-1, 0, 12, 79]}, "seebeck_coefficient_with_scattering_by_density_of_states_microvolt_per_K": {"300 K": [-17, -17, -20, -22], "600 K": [-28, -28, -29, -26], "900 K": [-32, -32, -33, -32]}, "seebeck_coefficient_by_axis_microvolt_per_K": {"a": {"300 K": [23, 28, 65, 51], "600 K": [30, 32, 54, 89], "900 K": [26, 27, 38, 90]}, "b": {"300 K": [10, 16, 60, 58], "600 K": [-7, -4, 23, 95], "900 K": [-10, -9, 5, 89]}, "c": {"300 K": [15, 21, 71, 43], "600 K": [3, 5, 28, 67], "900 K": [-9, -8, 2, 56]}}, "conductivity_over_relaxation_time_1e18_per_ohm_m_s": {"300 K": [11, 11, 13, 39], "600 K": [18, 18, 18, 33], "900 K": [25, 25, 25, 32]}, "conductivity_over_relaxation_time_by_axis_1e18_per_ohm_m_s": {"a": {"300 K": [8.7, 8.8, 10, 31], "600 K": [13, 13, 14, 27], "900 K": [18, 18, 18, 26]}, "b": {"300 K": [13, 13, 15, 45], "600 K": [22, 22, 22, 40], "900 K": [33, 33, 32, 42]}, "c": {"300 K": [10, 10, 12, 40], "600 K": [18, 18, 18, 32], "900 K": [24, 24, 24, 29]}}, "undoped_seebeck_coefficient_microvolt_per_K": {"300 K": 15, "600 K": 5, "900 K": -1}, "undoped_seebeck_coefficient_with_scattering_by_density_of_states_microvolt_per_K": {"300 K": -17, "600 K": -28, "900 K": -32}, "undoped_seebeck_coefficient_by_axis_microvolt_per_K": {"a": {"300 K": 23, "600 K": 30, "900 K": 26}, "b": {"300 K": 9, "600 K": -7, "900 K": -10}, "c": {"300 K": 14, "600 K": 3, "900 K": -9}}, "undoped_conductivity_over_relaxation_time_1e18_per_ohm_m_s": {"300 K": 11, "600 K": 18, "900 K": 25}, "undoped_conductivity_over_relaxation_time_by_axis_1e18_per_ohm_m_s": {"a": {"300 K": 8.7, "600 K": 13, "900 K": 18}, "b": {"300 K": 13, "600 K": 22, "900 K": 33}, "c": {"300 K": 10, "600 K": 18, "900 K": 24}}, "undoped_carriers_of_each_sign_per_cm3": {"300 K": 5.9e+19, "600 K": 1.6e+20, "900 K": 3.2e+20}, "fermi_level_below_the_valence_band_top_eV": {"300 K": [0.06, 0.06, 0.09, 0.19], "600 K": [0.04, 0.04, 0.06, 0.17], "900 K": [0.02, 0.02, 0.03, 0.14]}, "conductivity_mass_in_electron_masses": {"300 K": [0.31, 0.31, 0.36, 0.73], "600 K": [0.58, 0.58, 0.61, 0.91], "900 K": [0.89, 0.9, 0.91, 1.1]}, "seebeck_mass_in_electron_masses": {"300 K": [1.1, 1.1, 1.3, 1.7], "600 K": [1.6, 1.6, 1.7, 1.9], "900 K": [1.9, 1.9, 1.9, 2.0]}, "highest_power_factor_over_relaxation_time_1e10_W_per_m_K2_s": {"300 K": 15, "600 K": 24, "900 K": 20}, "doping_at_that_power_factor_per_cm3": {"300 K": 4e+20, "600 K": 1e+21, "900 K": 1e+21}, "seebeck_coefficient_at_that_power_factor_microvolt_per_K": {"300 K": 79, "600 K": 84, "900 K": 79}, "overlap_of_these_bands_eV": 0.11}, "structure": {"cell": {"a": 6.406, "b": 3.88, "c": 7.516}, "sites": [["Ti", "4c", 0.0314, 0.25, 0.1819], ["Pt", "4c", 0.1458, 0.25, 0.5648], ["Ge", "4c", 0.2451, 0.25, 0.8788]], "relaxed_in": "r²SCAN", "starting_structure": "a calculated one from the Materials Cloud three-dimensional crystals database, as copied in the data set Massive Atomic Diversity"}, "ground_state": {"method": "r²SCAN", "program": "dft", "energy_above_hull_meV_per_atom": 131, "magnetic_order": "none"}, "notes_on_the_results": {"notes": ["The bands are r²SCAN's, corrected by a fit to HSE06's own levels at 54 k-points. Near the edges the fit misses a point that is left out of it by about 17 meV, on average.", "The bands have an overlap of 0.11 eV, against an overlap of 0.14 eV in r²SCAN with spin–orbit coupling. A narrow gap or an overlap can change much with the method, and these results with it.", "Within 0.3 eV of their top, the valence bands have maxima at a point near k = (0.28, 0, 0) (2 valleys), at a point near k = (0, 0, 0.33) (2 valleys, 0.02 eV lower) and at a point near k = (0.33, 0.14, 0.31) (8 valleys, 0.09 eV lower). Here k is in the reciprocal axes of the conventional cell. Near the valence band's top the fit misses one of HSE06's own levels by 25 meV, so a valley there may be only the fit's, and the holes' masses and coefficients may be well off. Valleys with a barrier of under 15 meV between them count as one.", "If the real crystal has a gap, even HSE06 may leave it too narrow or closed, since the structure was relaxed without one, which can move the bonds that set it.", "The undoped crystal's own electrons and holes change the coefficient by 10 μV/K or more up to 10²⁰ per cm³ at 300 K, up to 10²¹ at 600 K and up to 10²¹ at 900 K, and the second set's often at heavier doping and lower temperature too. Those values, of which some even have their sign reversed, hang on the overlap, and on giving electrons and holes the same relaxation time.", "The undoped values hang on the overlap, and the coefficient above all on the assumption that electrons and holes have the same relaxation time. At 300 and 600 K the two sets disagree even in its sign, so the bands alone don't settle it.", "The highest power factor is sought among the dopings of 10¹⁷ to 10²¹ per cm³ that give the coefficient the carriers' own sign, and leave the Fermi level within 0.5 eV of the overlap. At 600 and 900 K it is still rising at one of those limits. At 300, 600 and 900 K its coefficient is under 100 μV/K in size, so the carriers' own conduction of heat would leave a poor thermoelectric.", "The remaining notes are on the crystal's structure and ground state.", "The crystal lies 131 meV per atom above another structure of this formula, one from the Materials Project in space group F-43m.", "The ground state's bands, in r²SCAN, touch or overlap only slightly, and that functional can close a real gap."]}, "run_times": {"this_property": ["r²SCAN+SOC single point with band energies, 14 runs (12 atoms, 280 k-points): from 22 s (bands at 12 k-points) to 46 s (bands at 70 k-points) on 16 vCPUs (AMD EPYC), summing to 8.6 min.", "Gaussian-process model of a hybrid's correction to the bands, 4 runs: 3 s each on 4 vCPUs (AMD EPYC), summing to 12 s.", "HSE06+SOC single point with band energies, 7 runs (12 atoms, 45 k-points, bands at 6 k-points, light settings): 92 s to 2.0 min each on 32 vCPUs (AMD EPYC), summing to 13 min.", "BoltzTraP2, band interpolation and Boltzmann transport (12 atoms, 11 bands, 670 irreducible k-points): 22 s on 4 vCPUs (AMD EPYC).", "BoltzTraP2, band interpolation and search for valleys (12 atoms, 11 bands, 670 irreducible k-points): 17 s on 4 vCPUs (AMD EPYC).", "Together these used 9.0 vCPU-hours."]}}